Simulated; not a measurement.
{"material": "amorphous Ti₅₁Nb₃₅Ta₁₄ oxide", "family": "optical oxide films and glasses", "design": {"base": "Ti", "second": "Ta", "second_percent": 14, "third": "Nb", "third_percent": 35, "fourth": null, "fourth_percent": 0}, "nominal_atomic_percent": {"Nb": 10.79, "O": 69.18, "Ta": 4.31, "Ti": 15.72}, "method": "One cell of this glass, which learned potentials quenched from the melt and DFT then relaxed. One cell's values scatter about the glass's. Springs kept the hot anions from pairing. So fast a quench leaves more disorder than a real glass has, and the composition may really crystallise or unmix. VASP then calculated the cells in r²SCAN+rVV10 at one k-point, without spin. A learned potential proposes how the ions follow a strain or a field, and directions in which it slides are pinned. That can leave one cell's modulus a fifth too high. The moduli are Voigt's averages, an upper bound. Neighbours are counted within 1.32 times the cation's usual distance to its three nearest anions, and their means are over the cations. The mean bond length averages each kind of bond's median. The formation energy is from the elements' crystals and molecules, with no correction. The electrons' responses are plain r²SCAN's. The spectrum is of independent electrons on a finer mesh, with the empty bands raised by HSE06's shift. Tauc's line is fitted where α is 30,000 to 200,000 per cm, and no gap is given where it ends well below the cells' lowest transitions. The index is at 633 nm, from ε∞ in a finite field, with that spectrum's dispersion.", "check_against_measurements": {"summary": "Against measurements on dense films and bulk glasses of oxides and oxynitrides, this method's mean error, and its root-mean-square error in a change, were: density 1% low and 5% (45 cases); Young's modulus 18% low and 21% (29 cases); index 1% high and 3% (34 cases); dielectric constant κ 3% low and 37% (76 cases); Tauc gap 13% low and 23% (31 cases, and 1 with no value). Over amorphous materials of all sorts, they were 1% high and 2% for 50 bond lengths, and 1% high and 13% for 53 coordination numbers. No formation energy or thermal conductivity was compared.", "properties": {"density": {"bar": "met", "least_change_taken_as_resolved": "12%"}, "Young's modulus": {"bar": "missed, with an error in a change of 21% (23% among films), against a bar of 11% and 64% for predicting no change", "least_change_taken_as_resolved": "26%"}, "refractive index": {"bar": "missed, with an error in a change of 4.1% among films, against a bar of 3.5% and 19% for predicting no change", "least_change_taken_as_resolved": "7%"}, "dielectric constant κ": {"bar": "missed, with an error in a change of 37% (45% among films), against a bar of 15% and 90% for predicting no change", "least_change_taken_as_resolved": "57%"}, "Tauc gap": {"bar": "missed, with an error in a change of 23%, against a bar of 9% and 39% for predicting no change", "least_change_taken_as_resolved": "26%"}, "mean bond length": {"bar": "missed, with an error in a change of 2.7% among films, against a bar of 2% and 22% for predicting no change", "least_change_taken_as_resolved": "4%"}, "mean coordination number": {"bar": "missed, with an error in a change of 13% (15% among films), against a bar of 10% and 69% for predicting no change", "least_change_taken_as_resolved": "17%"}}}, "atoms_in_the_cell": {"Nb": 11, "O": 72, "Ta": 5, "Ti": 16}, "density_g_per_cm3": 4.927, "youngs_modulus_gpa": 108.376, "mean_coordination": 5.594, "mean_bond_length_angstrom": 1.947, "formation_energy_ev_per_atom": -3.078, "static_dielectric_constant": 25.683, "refractive_index": 2.322, "tauc_gap_ev": 4.139, "bulk_modulus_gpa": 85.247, "shear_modulus_gpa": 42.068, "electronic_dielectric_constant": 5.088, "hse06_gap_between_levels_at_gamma_ev": 3.813, "failures": [], "structure_from_the_learned_potential": {"cubic_cell_side_angstrom": 10.896, "positions_angstrom": {"Nb": [[7.958, 3.625, 5.965], [10.565, 6.217, 6.076], [0.723, 6.222, 2.755], [4.656, 1.03, 10.735], [9.883, 10.621, 8.101], [0.736, 3.039, 0.641], [8.603, 7.827, 1.045], [10.21, 4.509, 8.731], [3.716, 7.942, 8.663], [7.152, 8.758, 8.856], [7.857, 1.776, 9.14]], "O": [[7.136, 2.336, 7.443], [8.286, 3.951, 8.985], [5.906, 2.875, 5.582], [6.042, 4.723, 10.52], [8.064, 10.778, 8.914], [9.702, 1.627, 8.538], [7.602, 8.928, 10.68], [9.689, 6.264, 8.069], [4.289, 7.134, 7.111], [10.355, 7.248, 1.952], [5.945, 1.199, 9.363], [8.136, 6.855, 2.861], [8.097, 4.153, 1.792], [1.531, 9.818, 2.063], [3.481, 3.172, 6.596], [10.705, 5.487, 4.18], [1.014, 4.943, 1.211], [9.135, 8.723, 8.237], [5.946, 6.971, 1.392], [2.563, 5.063, 3.284], [2.932, 0.683, 4.59], [4.497, 5.386, 5.171], [10.277, 3.826, 10.456], [2.167, 7.21, 1.297], [0.787, 3.622, 8.025], [8.198, 6.246, 0.233], [0.55, 5.96, 9.577], [5.174, 8.739, 9.397], [1.357, 7.647, 3.853], [8.645, 0.675, 2.729], [9.689, 4.402, 6.527], [8.831, 1.981, 5.23], [1.098, 1.718, 10.193], [10.366, 2.447, 1.841], [1.435, 3.033, 4.722], [4.023, 3.028, 3.758], [1.979, 8.003, 9.858], [6.98, 6.927, 8.73], [6.549, 7.744, 4.983], [7.087, 5.062, 6.876], [3.164, 10.795, 10.679], [4.303, 9.22, 5.572], [1.494, 9.652, 5.472], [3.582, 6.062, 9.476], [5.456, 4.579, 2.449], [2.297, 3.988, 10.17], [4.414, 2.785, 0.577], [0.603, 7.55, 7.098], [1.648, 5.482, 6.013], [7.638, 9.169, 2.382], [5.733, 0.21, 1.08], [2.99, 9.427, 7.828], [9.896, 9.268, 3.872], [4.774, 0.626, 6.633], [4.077, 7.466, 3.527], [3.72, 5.332, 0.872], [4.061, 8.794, 1.095], [2.189, 2.509, 1.965], [8.007, 1.967, 0.116], [5.536, 10.74, 3.854], [10.066, 8.171, 10.644], [9.241, 7.28, 5.432], [6.711, 2.047, 2.751], [7.533, 4.266, 4.33], [0.434, 9.783, 8.857], [0.306, 0.57, 3.881], [10.029, 10.686, 6.308], [1.883, 0.98, 7.393], [5.224, 4.121, 8.351], [7.716, 10.209, 4.861], [6.577, 9.49, 7.193], [3.759, 2.285, 9.039]], "Ta": [[4.804, 7.254, 5.229], [2.809, 4.343, 5.206], [9.335, 0.326, 4.513], [10.841, 7.816, 8.953], [2.829, 10.615, 6.3]], "Ti": [[5.052, 2.456, 7.202], [4.2, 4.151, 9.974], [1.93, 2.311, 8.674], [6.797, 5.335, 1.178], [6.774, 10.84, 2.629], [4.202, 7.107, 1.77], [0.827, 9.373, 3.762], [5.936, 3.329, 3.754], [8.182, 8.131, 4.05], [2.086, 6.0, 10.702], [8.449, 2.434, 1.791], [2.416, 9.213, 0.624], [3.574, 3.914, 2.177], [5.848, 10.26, 5.681], [1.79, 1.673, 3.68], [6.835, 5.103, 8.655]]}}, "structure_relaxed_by_dft": {"cubic_cell_side_angstrom": 10.902, "positions_angstrom": {"Nb": [[7.96, 3.637, 5.976], [10.588, 6.215, 6.077], [0.722, 6.208, 2.779], [4.629, 1.038, 10.709], [9.899, 10.627, 8.111], [0.731, 3.048, 0.633], [8.635, 7.842, 1.061], [10.219, 4.505, 8.726], [3.725, 7.951, 8.683], [7.16, 8.78, 8.87], [7.855, 1.781, 9.149]], "O": [[7.138, 2.345, 7.44], [8.28, 3.967, 8.982], [5.913, 2.862, 5.571], [6.037, 4.743, 10.525], [8.074, 10.785, 8.925], [9.699, 1.636, 8.539], [7.63, 8.932, 10.682], [9.699, 6.269, 8.066], [4.331, 7.141, 7.134], [10.371, 7.253, 1.968], [5.942, 1.207, 9.351], [8.136, 6.881, 2.871], [8.086, 4.154, 1.802], [1.552, 9.827, 2.085], [3.49, 3.177, 6.595], [10.688, 5.452, 4.167], [1.004, 4.949, 1.206], [9.155, 8.731, 8.232], [5.915, 6.965, 1.394], [2.556, 5.062, 3.279], [2.938, 0.688, 4.583], [4.501, 5.388, 5.166], [10.265, 3.81, 10.456], [2.161, 7.221, 1.297], [0.788, 3.617, 8.024], [8.195, 6.265, 0.256], [0.552, 5.944, 9.579], [5.191, 8.755, 9.414], [1.344, 7.626, 3.895], [8.637, 0.68, 2.728], [9.692, 4.408, 6.539], [8.804, 1.982, 5.223], [1.105, 1.709, 10.205], [10.381, 2.457, 1.861], [1.437, 3.024, 4.723], [4.028, 3.052, 3.768], [1.994, 7.985, 9.858], [7.008, 6.941, 8.735], [6.558, 7.746, 4.997], [7.069, 5.072, 6.873], [3.16, 10.782, 10.666], [4.309, 9.232, 5.572], [1.495, 9.653, 5.482], [3.584, 6.044, 9.48], [5.452, 4.577, 2.446], [2.291, 3.986, 10.19], [4.405, 2.786, 0.578], [0.628, 7.55, 7.108], [1.646, 5.481, 5.997], [7.655, 9.188, 2.377], [5.712, 0.213, 1.049], [3.017, 9.426, 7.824], [9.908, 9.279, 3.866], [4.768, 0.629, 6.63], [4.058, 7.486, 3.547], [3.709, 5.338, 0.877], [4.055, 8.8, 1.106], [2.183, 2.524, 1.968], [8.014, 1.966, 0.12], [5.567, 10.751, 3.857], [10.081, 8.162, 10.652], [9.273, 7.289, 5.429], [6.702, 2.049, 2.732], [7.526, 4.285, 4.335], [0.447, 9.784, 8.867], [0.296, 0.562, 3.897], [10.04, 10.701, 6.317], [1.889, 0.971, 7.4], [5.228, 4.113, 8.357], [7.746, 10.169, 4.887], [6.584, 9.527, 7.201], [3.755, 2.292, 9.055]], "Ta": [[4.811, 7.263, 5.25], [2.823, 4.337, 5.193], [9.331, 0.326, 4.523], [10.849, 7.817, 8.943], [2.843, 10.624, 6.297]], "Ti": [[5.066, 2.46, 7.202], [4.196, 4.162, 9.975], [1.922, 2.299, 8.679], [6.789, 5.351, 1.182], [6.767, 10.853, 2.584], [4.173, 7.114, 1.796], [0.832, 9.361, 3.774], [5.954, 3.33, 3.751], [8.198, 8.153, 4.077], [2.075, 5.999, 10.703], [8.47, 2.442, 1.798], [2.406, 9.214, 0.633], [3.588, 3.907, 2.168], [5.862, 10.264, 5.682], [1.77, 1.663, 3.674], [6.837, 5.12, 8.659]]}}, "run_times": ["melt and quench on the learned potential PET-MAD-S 1.6, 6 runs (97 to 104 atoms): 7,587 to 10,010 s each on 4 vCPUs (AMD EPYC).", "r²SCAN+rVV10 relaxation in VASP, 6 runs (97 to 104 atoms): 351 to 4,065 s each on 16 vCPUs (AMD EPYC, Intel Xeon).", "r²SCAN response to a field in VASP, 4 runs (97 to 104 atoms): 2,014 to 4,780 s each on 16 vCPUs (AMD EPYC, Intel Xeon).", "r²SCAN+rVV10 force constants in VASP, 4 runs (97 to 104 atoms): 649 to 964 s each on 16 vCPUs (AMD EPYC, Intel Xeon).", "r²SCAN+rVV10 elastic constants in VASP, 5 runs (97 to 104 atoms): 1,034 to 1,301 s each on 16 vCPUs (AMD EPYC, Intel Xeon).", "HSE06 levels in VASP, 4 runs (97 to 104 atoms): 209 to 343 s each on 16 vCPUs (AMD EPYC, Intel Xeon).", "r²SCAN optical spectrum in VASP, 4 runs (97 to 104 atoms): 534 to 812 s each on 16 vCPUs (AMD EPYC, Intel Xeon).", "r²SCAN+rVV10 elastic constants in VASP, with no result: 1,729 s on 16 vCPUs (AMD EPYC)."]}